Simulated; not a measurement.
{"formula": "Cm(HF)(BF4)2F", "space_group": "P2_1/m", "property": "electric field gradients and quadrupole couplings", "method": {"name": "r²SCAN", "program": "dft", "known_error": "In our tests on 74 crystals, none a known magnet or with a U, 83 quadrupole couplings lay typically 10% from the measured ones, but small ones can be far off, and in four salts with nearly degenerate d orbitals Fe's Mössbauer splittings were mostly 1.6 to 3 times too large."}, "notes": ["The gradients are for atoms at rest. Vzz is the tensor's principal value of largest size. A coupling is the size of eQVzz/h, for the isotope's tabulated quadrupole moment Q (Stone, IAEA, INDC(NDS)-0833, 2021). A site's number counts its element's sites in the structure's order.", "Spin–orbit coupling is left out, which can move the gradients at and beside Cm. In our tests it moved some heavy elements' by next to nothing, and Bi's in Bi₂Se₃ by over half.", "The gradients are those of the magnetic state, whose order, uneven filling of the orbitals or slight distortion can give a site a gradient or an asymmetry that the structure's symmetry forbids. Where it makes a site's atoms differ, the largest is given. An NQR line leaves out the hyperfine field of that order, which would split it.", "Our tests had no ²H.", "The remaining notes are on the crystal's structure and ground state.", "Nearly all the compounds of Cm from which the hull is built are copies of like elements' compounds, so a missing competing phase is likelier than usual.", "The gap of a halide in r²SCAN is typically 25 to 35% too narrow, by our tests.", "With spin–orbit coupling a gap in r²SCAN is usually too narrow, so it needn't be nearer the real one than the gap without.", "r²SCAN can choose the wrong magnetic order, or give one to a crystal that really has none."], "structure": {"cell": {"a": 7.118, "b": 5.868, "c": 8.723, "beta": 112.77}, "sites": [["Cm", "2e", 0.2333, 0.25, 0.157], ["B", "2e", 0.422, 0.25, 0.8111], ["B", "2e", 0.7402, 0.25, 0.549], ["H", "2e", 0.9426, 0.25, 0.3592], ["F", "2a", 0, 0, 0], ["F", "2e", 0.2778, 0.25, 0.8861], ["F", "2e", 0.3313, 0.25, 0.6428], ["F", "2e", 0.5739, 0.25, 0.3966], ["F", "2e", 0.9208, 0.25, 0.5221], ["F", "2e", 0.9465, 0.25, 0.25], ["F", "4f", 0.266, 0.5556, 0.3594], ["F", "4f", 0.4515, 0.5554, 0.1309]], "relaxed_in": "r²SCAN", "starting_structure": "a guess, made by putting other elements into another crystal's structure, with its cell estimated from like compounds, by learned potentials and a fit to DFT's volumes"}, "values": {"sites": {"Cm": {"Vzz_1e21_V_per_m2": null}, "B1": {"Vzz_1e21_V_per_m2": -0.63, "asymmetry": 0.19, "Vzz_axis": "towards a neighbouring F", "isotope": "11B", "quadrupole_coupling_size_MHz": 0.617, "highest_NQR_line_MHz": 0.311}, "B2": {"Vzz_1e21_V_per_m2": -0.133, "asymmetry": 0.76, "Vzz_axis": "towards a neighbouring F", "isotope": "11B", "quadrupole_coupling_size_MHz": 0.131, "highest_NQR_line_MHz": 0.071}, "H": {"Vzz_1e21_V_per_m2": 3.12, "asymmetry": 0.03, "isotope": "2H", "quadrupole_coupling_size_MHz": 0.216, "highest_NQR_line_MHz": 0.163}, "F1": {"Vzz_1e21_V_per_m2": 6.33, "asymmetry": 0.14}, "F2": {"Vzz_1e21_V_per_m2": 16.1, "asymmetry": 0.11}, "F3": {"Vzz_1e21_V_per_m2": 14.9, "asymmetry": 0.03}, "F4": {"Vzz_1e21_V_per_m2": 16.8, "asymmetry": 0.06}, "F5": {"Vzz_1e21_V_per_m2": 15.2, "asymmetry": 0.21}, "F6": {"Vzz_1e21_V_per_m2": 20.6, "asymmetry": 0.19}, "F7": {"Vzz_1e21_V_per_m2": 16.8, "asymmetry": 0.03}, "F8": {"Vzz_1e21_V_per_m2": 16.2, "asymmetry": 0.05}}}, "ground_state": {"method": "r²SCAN", "program": "dft", "energy_above_hull_meV_per_atom": 0, "magnetic_order": "antiferromagnetic"}, "notes_on_the_results": {"notes": ["In 10²¹ V/m², Vzz comes out as +29.6 (asymmetry 0.03) at Cm. That isn't given as a value, since the f shell may be partly filled, and this calculation can't be relied on for which of its orbitals are filled.", "By Löwdin's projections, B1's p orbital along the axis of Vzz holds 0.51 electrons, and the two across it 0.50 each on average; B2's p orbital along the axis of Vzz holds 0.51 electrons, and the two across it 0.50 each on average. These counts move charge from anions to cations, so they compare only between sites with like neighbours, and to about 0.03 electron. In our tests an imbalance of under 0.2 electron followed the gradient poorly."]}, "run_times": {"this_property": ["r²SCAN single point with electric field gradients (28 atoms, 144 k-points, spin-polarised): 85 s on 16 vCPUs (Intel Xeon).", "r²SCAN single point (28 atoms, 144 k-points, spin-polarised): 72 s on 16 vCPUs (Intel Xeon).", "Together these used 42 vCPU-minutes."]}}